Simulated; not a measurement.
{"formula": "PrMn2O5", "space_group": "Pbam", "property": "altermagnetism and spin splitting", "method": {"name": "r²SCAN+U (U = 1.7 eV on Mn)", "program": "our DFT code", "known_error": "Its classing of a given order agreed with a second analysis for all 137 antiferromagnets in our tests, so it is as sure as the calculated order and structure."}, "notes": ["These values belong to the calculated collinear order, which may well not be the real one, and another order would have others.", "The class leaves out the moments of the 4f electrons that are held in the core, and so holds only while those have no order of their own.", "The remaining notes are on the crystal's structure and ground state.", "Pr is calculated as trivalent, with its 4f electrons held in the core, so their moment and levels are left out. Its PAW file is pslibrary's, regenerated with an added f projector that was set by agreement with VASP.", "Pr's filled 4f level can really lie above the anions' bands, and narrow the gap greatly.", "In our tests on oxides, the gap in r²SCAN with a U missed measured ones by 0.5 eV on average, and was about as often too wide as too narrow.", "r²SCAN+U can choose the wrong magnetic order, or give one to a crystal that really has none."], "structure": {"cell": {"a": 7.588, "b": 8.686, "c": 5.739}, "sites": [["Pr", "4g", 0.1427, 0.3273, 0], ["Mn", "4e", 0, 0, 0.2584], ["Mn", "4h", 0.0889, 0.6489, 0.5], ["O", "4f", 0, 0.5, 0.2796], ["O", "4g", 0.1549, 0.0505, 0], ["O", "4h", 0.1513, 0.0617, 0.5], ["O", "8i", 0.0961, 0.7944, 0.251]], "relaxed_in": "r²SCAN+U (U = 1.7 eV on Mn)", "starting_structure": "a measured one from the Crystallography Open Database"}, "values": {"is_altermagnet_without_4f_moments": false, "largest_spin_moment_within_a_sphere_without_4f_moments_μB": 3.28, "best_other_order_less_best_altermagnet_meV_per_magnetic_atom": -3.2}, "ground_state": {"method": "r²SCAN+U", "program": "our DFT code", "energy_above_hull_meV_per_atom": 0, "magnetic_order_without_4f_moments": "antiferromagnetic"}, "notes_on_the_results": {"notes": ["In the calculated order, spins are parallel out to 2.77 Å, and opposed in all of the Mn2–Mn2 pairs at 2.92 Å and in none of the Mn1–Mn1 pairs at 2.97 Å. An element's sites are numbered as they come in the structure. The real crystal's pattern can be another.", "It isn't an altermagnet, since a translation takes one spin's atoms to the other's, which makes the two spins' bands the same at every k-point. Of the orders that were searched, the best altermagnet lies 3.2 meV per Mn higher. That compares the best order of each sort on the structure and k-points of the search's rougher runs, and so leaves out what each gains by relaxing."]}}